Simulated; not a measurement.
{"property": "capture of carriers at a defect's level", "host": "β-Ga₂O₃", "formula": "Ga2O3", "space_group": "C2/m", "defect": "Sn on a site of Ga next to a vacancy of Ga", "symbol": "Sn_Ga–v_Ga", "level": "(+2/+1)", "lies_on": "site 1 of Ga's 2 kinds (4 O at a mean 1.84 Å in the crystal) and site 2 of Ga's 2 kinds (6 O at a mean 2.00 Å in the crystal)", "series": ["Capture at the levels of Sn_Ga–v_Ga in β-Ga₂O₃", "Capture at the (+2/+1) level of Sn_Ga in β-Ga₂O₃, alone and with a neighbouring defect", "Capture at the (+2/+1) level of v_Ga in β-Ga₂O₃, alone and with a neighbouring defect"], "method": "Every value is calculated by DFT, and not measured, in our plane-wave PAW DFT code. Each is under its method's name: the screened hybrid HSE06; DD-r²SCAN, which is r²SCAN with a share of 1/ε∞ = 0.265 of unscreened exact exchange; the middle-range hybrid HISS; or plain r²SCAN, whose gap is too narrow. The cell has 170 sites, on r²SCAN's lattice, with one mean-value k-point and smooth cutoffs centred on 510 eV (HSE06 and HISS) and 540 eV (DD-r²SCAN and r²SCAN). Each charge's start came from a search of many sites, shapes and spins in r²SCAN and HSE06, on an earlier build. HSE06 relaxed those starts. To find two states that a downhill path joins, one charge's structure is then given the other charge and relaxed. Each method relaxed both states at those spins, and followed each along the line through the minima, with closed shells kept unpolarised. Lower electronic states were searched for at both minima's structures, and not at the other points. The points take a looser SCF tolerance than the default, which moved a test's energy by under 0.2 meV. Where the carrier leaves its orbital on the defect, the difference of the two curves is extended as a straight line. Levels have Kumagai and Oba's correction (Phys. Rev. B 89, 195205), and count from that method's own band edges. The ions beyond the cell are added, as a second vibration that a point charge displaces, to the relaxation energies, Huang–Rhys factors, light, barriers and cross-sections. Cross-sections follow Alkauskas, Yan and Van de Walle (Phys. Rev. B 90, 075202), on each method's anharmonic curves. All take HSE06's electron–phonon coupling with the bands within 26 meV of the edge, uncorrected for the cell's charge, and a point charge's Sommerfeld factor at HSE06's harmonic mean mass. That analysis is by our own code. There is no spin–orbit coupling, dispersion term, vibrational entropy or narrowing of the gap by vibrations.", "lab_check": {"result": "This kind missed most of the marks that were set before it was compared with measurements. Only its levels passed. The figures are HSE06's, mostly for Si, Ge and GaN, and no gate oxide or silicon nitride was checked.", "levels": "Passed in HSE06 and DD-r²SCAN, and missed in the other two. 55 of 57 were found, and missed by 0.13 eV on average (10% of the gap), and by up to 0.67. DD-r²SCAN's missed by 0.13, HISS's by 0.18 and r²SCAN's by 0.28. Differences within a host missed by 0.14 eV, which is 90% of their mean size, though those over 0.2 eV had the right sign in 93% of pairs. The only three in oxides (Ga₂O₃ and ZnO) were all about 0.4 eV too shallow (34 to 71% of their depth). HSE06's gaps of GaN and AlN are 8% too narrow, and the other hybrids' 5 to 16% too wide. Oxides' gaps may be further off.", "relaxation_energies": "Missed. 20 were too large by 0.17 eV on average (53% of the measured mean), as an offset and not a factor, and the other hybrids' were larger still. In GaN about 0.07 eV of that comes from how the measured ones are defined. Changes within a host were good to 28%, and those over 0.1 eV had the right sign in 96% of pairs. Ten phonon energies were 37% too low, largely as they leave out the ions beyond the cell.", "light": "Missed. All 16 energies were too low, by 0.45 eV on average (17%; DD-r²SCAN's missed by 12% and HISS's by 11%) and by up to 1.3 in ZnO, though changes over 0.2 eV within a host all had the right sign. Ten widths in GaN were within 11% on average, but their order was unreliable.", "cross_sections": "Missed badly. 30 of 44 got a value. The 16 that release under three times their relaxation energy were off by a median factor of 10, and by up to 10⁵. The other 14 were off by a median factor of about 6,000, and by up to 10¹⁰ or more, nearly all too low, as were all 7 at attractive centres.", "barriers": "Missed. The cross-sections' own had a value for only 11, which missed by 0.02 eV on average, or as much as their size. Of the 16 classical barriers on the curves, 8 were under 0.1 eV, and the rest were 0.12 to 2.3 eV. So a high barrier or a small cross-section here doesn't show that the real capture is slow."}, "known_error": "A random sample, of 69 levels of 25 defects, was repeated in HSE06 in a cell about twice as large, at one k-point. In gaps over 2 eV the levels moved by 0.3% of the gap on average, the relaxation energies by 1.5% of their mean and the barriers by 5% of theirs. In narrower gaps those were 1.3%, 7% and 27%, the last mostly in a few cases. Cross-sections typically moved under twofold, but at worst by over 10⁵ (in Ge). By the later, fuller set of those repeats, about one in nine distances between the minima, and one in seven Huang–Rhys factors, moved by 10% or more. Searching 26 crossings in all coordinates changed their barriers by about 20% of their mean, and lowered 5 by over 0.1 eV. In a small cell, VASP's HSE06 repeated 172 sums of the two relaxation energies to 0.3% of their mean in the wider gaps, and to 0.5% in the narrower. In one more it ended in another electronic state, and was 55% higher. A barrier that rests on an extended curve is rough. Searching 61 defects again, with three times the random moves, found a lower state at 7 of their 183 stable charges (4%).", "definitions": "Q is the mass-weighted distance along the straight line from the higher charge's minimum (x = 0) to the lower's (x = 1). A charge's relaxation energy is its energy at the other's structure above its own minimum. Its phonon energy is from the cell's curvature along Q about that minimum, and its Huang–Rhys factor counts the phonons in its relaxation. A barrier on the curves is the least classical energy at which the two states meet, with the carrier at its band's edge. Tunnelling or a crossing off the line can make a real activation energy far lower, and a repulsive centre's field adds to it. Marcus's is (released − λ)²/4λ, for the mean relaxation energy λ, where the two are within twofold. A capture is inverted if it releases more than the final charge's relaxation energy. Light's energies are vertical ones, between the level and that band's edge. They're given where they lie in the gap and both charges keep the carrier on the defect, and don't show that it glows. A width is at half height, for a Gaussian. It takes one vibration along the line for all those in the cell, and so is narrower than they would give wherever soft and stiff ones both take part. A cross-section is for direct capture by many phonons alone, into one final structure, and is the coefficient over √(3kT/m), with the density-of-states mass. It leaves out capture through excited or hydrogen-like states, other vibrations, Auger capture and light, so a real one can be far larger. The carrier is taken to be in its band, though many oxides trap holes by themselves. A host's atom between the sites, with an empty site beside it, has sometimes just swung aside by about 1 Å, with its bonds whole. A small v is a vacancy.", "notes_with_values_in_HSE06_unless_they_name_another_method": ["In this host HSE06 traps a hole with no defect, about 0.24 eV from its band's edge. So a defect binds one only by as much as its level is deeper than that.", "Some of these results are doubtful; see the notes after them."], "band_gap_eV": {"HSE06": 4.21, "DD-r²SCAN": 5.54, "HISS": 5.39, "r²SCAN": 3.02}, "level_above_valence_band_eV": {"HSE06": 1.42, "DD-r²SCAN": 2.26, "HISS": 2.08, "r²SCAN": 0.62}, "distance_between_the_minima_u½Å": {"HSE06": 2.28, "DD-r²SCAN": 2.3, "HISS": 2.34, "r²SCAN": 2.25}, "longest_move_of_an_atom_Å": {"HSE06": 0.21, "DD-r²SCAN": 0.19, "HISS": 0.18, "r²SCAN": 0.22}, "part_of_each_relaxation_energy_from_ions_beyond_the_cell_eV": 0.3, "states": [{"charge": 2, "net_spin_μB": 2, "structure_in_HSE06": "One Sn lies on a 6-fold site of Ga, with 6 O at 1.98 to 2.12 Å. A 4-fold site of Ga is empty, 3.25 Å from the Sn. Of the host's other atoms, these have drawn together: O–O from 2.95 to 1.30 Å. Of the host's other atoms, these have drawn apart: O–Ga from 1.94 to 2.86 Å and Ga–O from 1.94 to 2.93 Å.", "relaxation_is_a_rough_one_from_an_extended_curve_in": "r²SCAN", "relaxation_energy_eV": {"HSE06": 1.18, "DD-r²SCAN": 1.3, "HISS": 1.35, "r²SCAN": 0.92}, "phonon_energy_meV": {"HSE06": 37, "DD-r²SCAN": 39, "HISS": 39, "r²SCAN": 34}, "Huang_Rhys_factor": {"HSE06": 27.0, "DD-r²SCAN": 30.0, "HISS": 31.0, "r²SCAN": 22.0}}, {"charge": 1, "net_spin_μB": 1, "structure_in_HSE06": "One Sn lies on a 6-fold site of Ga, with 6 O at 1.98 to 2.13 Å. A 4-fold site of Ga is empty, 3.24 Å from the Sn. Of the host's other atoms, these have drawn together: O–O from 2.95 to 1.29 Å. Of the host's other atoms, these have drawn apart: O–Ga from 1.94 to 2.94 Å and Ga–O from 1.94 to 2.88 Å.", "relaxation_energy_eV": {"HSE06": 1.33, "DD-r²SCAN": 1.4, "HISS": 1.44, "r²SCAN": 1.12}, "phonon_energy_meV": {"HSE06": 43, "DD-r²SCAN": 44, "HISS": 45, "r²SCAN": 39}, "Huang_Rhys_factor": {"HSE06": 28.0, "DD-r²SCAN": 29.0, "HISS": 29.0, "r²SCAN": 25.0}}], "electron_capture": {"reaction": "Sn_Ga–v_Ga(+2) + e⁻ → Sn_Ga–v_Ga(+1)", "centre": "attractive", "energy_released_eV": {"HSE06": 2.79, "DD-r²SCAN": 3.28, "HISS": 3.31, "r²SCAN": 2.4}, "barrier_rests_on_an_extended_curve_in": "HSE06, DD-r²SCAN and r²SCAN", "Marcus's_barrier_eV": {"HSE06": 0.47, "DD-r²SCAN": 0.69, "HISS": 0.65, "r²SCAN": 0.47}, "emitted_light_eV": {"HSE06": 1.46, "DD-r²SCAN": 1.89, "HISS": 1.87, "r²SCAN": 1.29}, "its_width_at_0_K_eV": {"HSE06": 0.6, "DD-r²SCAN": 0.62, "HISS": 0.62, "r²SCAN": 0.53}, "absorbed_light_that_frees_the_carrier_eV": {"HSE06": 3.97, "DD-r²SCAN": 4.59, "HISS": 4.66}, "doubts_on_the_cross_section": "The coupling along the line is very weak, as it is where symmetry forbids it, so other vibrations, or a band just past the edge, may carry the capture. An attractive centre often captures much faster through its hydrogen-like states.", "direct_multiphonon_cross_section_at_300_K_cm²": {"HSE06": 4.4e-21, "DD-r²SCAN": 3.4e-23, "HISS": 6.4e-23, "r²SCAN": 3.6e-21}, "its_range_among_the_hybrids_in_decades": 2.1, "in_HSE06": {"coupling_eV_per_u½Å": 0.0008, "coupling_taken_at": "Sn_Ga–v_Ga(+1)", "Sommerfeld_factor_at_300_K": 15.0, "coefficient_at_300_K_cm³_per_s": 9.9e-14, "cross_section_cm²": {"150 K": 1.3e-21, "450 K": 1.8e-20}, "its_activation_energy_near_300_K_eV": 0.08}}, "hole_capture": {"reaction": "Sn_Ga–v_Ga(+1) + h⁺ → Sn_Ga–v_Ga(+2)", "centre": "repulsive", "energy_released_eV": {"HSE06": 1.42, "DD-r²SCAN": 2.26, "HISS": 2.08, "r²SCAN": 0.62}, "barrier_rests_on_an_extended_curve_in": "r²SCAN", "barrier_on_the_curves_eV": {"HSE06": 0.02, "r²SCAN": 0.03}, "Marcus's_barrier_eV": {"HSE06": 0.01, "DD-r²SCAN": 0.15, "HISS": 0.08, "r²SCAN": 0.04}, "emitted_light_eV": {"HSE06": 0.24, "DD-r²SCAN": 0.96, "HISS": 0.73}, "its_width_at_0_K_eV": {"DD-r²SCAN": 0.59}, "absorbed_light_that_frees_the_carrier_eV": {"HSE06": 2.75, "DD-r²SCAN": 3.66, "HISS": 3.53, "r²SCAN": 1.73}, "doubts_on_the_cross_section": "A point charge overstates the repulsion of so heavy or weakly screened a carrier.", "direct_multiphonon_cross_section_at_300_K_cm²": {"HSE06": 3.8e-20, "DD-r²SCAN": 4.3e-22, "HISS": 3.6e-21, "r²SCAN": 2e-20}, "its_range_among_the_hybrids_in_decades": 1.9, "in_HSE06": {"coupling_eV_per_u½Å": 0.013, "coupling_taken_at": "Sn_Ga–v_Ga(+2)", "Sommerfeld_factor_at_300_K": 1.4e-05, "coefficient_at_300_K_cm³_per_s": 2.3e-13, "cross_section_cm²": {"150 K": 1.2e-21, "450 K": 1.8e-19}, "its_activation_energy_near_300_K_eV": 0.11}}, "agreement_between_methods": {"the_level_lies": {"in the gap's lower half": "HSE06, DD-r²SCAN, HISS and r²SCAN"}, "the_lower_barrier_on_the_curves_is": {"the hole's": "HSE06, DD-r²SCAN, HISS and r²SCAN"}, "the_electron's_capture_is": {"inverted": "HSE06, DD-r²SCAN, HISS and r²SCAN"}, "the_hole's_capture_is": {"inverted": "HSE06, DD-r²SCAN and HISS", "not inverted": "r²SCAN"}, "range_of_λ_among_the_hybrids_as_percent_of_its_mean": 11}, "atoms_in_HSE06": {"orbital_that_takes_the_carrier": "By Löwdin's projections at x = 0.5 and one k-point, which can make like atoms differ, it has 78% on O3 (mostly p) and 7% on O10 (mostly p), and 1% on the half of the atoms that is furthest from the defect.", "bonds_and_near_distances_that_change_most_Å_from_+2_to_+1": ["O3–Ga2 1.964 → 1.794", "O3–Ga1 1.869 → 1.752", "Ga2–O13 2.067 → 2.143", "O3–O2 2.807 → 2.883", "O11–Ga2 2.075 → 2.147", "Ga2–O14 1.969 → 2.039", "O4–O3 3.051 → 3.118", "Ga1–O12 1.849 → 1.903", "O4–O2 3.035 → 3.068"], "shortest_distances_between_a_vacancy's_neighbours_Å": ["O–O 1.30 → 1.29 (2.95 in the perfect crystal)", "O–O 2.70 → 2.68 (2.96 in the perfect crystal)", "O–O 2.81 → 2.82 (3.04 in the perfect crystal)", "O–O 2.81 → 2.88 (2.95 in the perfect crystal)", "O–O 3.04 → 3.07 (3.20 in the perfect crystal)", "O–O 3.05 → 3.12 (2.96 in the perfect crystal)"], "columns": "atom | place at x = 0, in Å from the defect's middle | move to x = 1, in Å | moments at x = 0 and 1, in μB | Bader charges likewise", "nearest_atoms": ["Sn1 | -1.59 0.00 0.33 | 0.01 0.00 0.00 | 0.00 0.00 | 2.61 2.61", "O1 | 1.99 1.17 -0.50 | -0.06 -0.03 -0.04 | 0.43 0.45 | -0.38 -0.37", "O2 | 1.52 0.53 -1.53 | -0.07 0.00 -0.06 | 0.51 0.49 | -0.34 -0.36", "O3 | 2.61 -1.51 0.05 | 0.07 0.00 -0.03 | 0.83 0.00 | -0.73 -1.30", "O4 | 0.21 0.00 1.16 | 0.00 0.00 0.01 | 0.01 0.01 | -1.29 -1.28", "O5 | -1.26 -1.57 -0.91 | 0.00 0.00 0.00 | 0.00 0.00 | -1.33 -1.33", "O6 | -1.29 1.59 -0.90 | -0.01 0.00 0.00 | 0.00 0.00 | -1.33 -1.33", "O7 | -3.60 -0.01 -0.06 | 0.01 0.00 0.01 | 0.00 0.00 | -1.33 -1.34", "O8 | -1.85 -1.57 1.72 | 0.01 0.00 0.00 | 0.00 0.00 | -1.35 -1.35", "O9 | -1.87 1.58 1.72 | 0.00 0.00 0.00 | 0.00 0.00 | -1.35 -1.35", "Ga1 | 1.55 -3.00 -0.34 | 0.11 0.10 0.03 | 0.02 0.00 | 1.99 1.97", "O10 | 2.07 -1.54 2.56 | -0.05 0.00 0.21 | 0.07 0.00 | -1.30 -1.33", "Ga2 | 4.56 -1.52 0.30 | -0.10 -0.01 -0.06 | 0.01 0.00 | 2.05 2.03", "O11 | 4.38 0.04 1.66 | 0.00 0.04 0.01 | 0.00 0.00 | -1.33 -1.33", "O12 | 0.24 -3.03 0.96 | 0.01 0.00 0.00 | 0.00 0.00 | -1.34 -1.34", "O13 | 4.36 -3.04 1.69 | 0.01 -0.05 0.03 | 0.00 0.00 | -1.34 -1.34", "O14 | 6.42 -1.51 0.97 | -0.05 0.00 0.00 | 0.00 0.00 | -1.34 -1.34"]}, "curves_in_HSE06": {"columns": "x | Q in u½Å | the cell's energy in eV above its own minimum, of Sn_Ga–v_Ga(+2) | of Sn_Ga–v_Ga(+1). Brackets mark a point that the curve leaves out, as one charge's electrons are changing their state there or before it, and a dash one that wasn't obtained.", "points": ["-1.75 | -3.99 | 2.599 | –", "-1.28 | -2.92 | 1.398 | –", "-0.83 | -1.90 | 0.597 | (2.800)", "-0.40 | -0.91 | 0.138 | 1.931", "0.00 | 0.00 | 0.000 | 1.029", "0.25 | 0.57 | 0.055 | 0.592", "0.50 | 1.14 | 0.221 | 0.269", "0.75 | 1.71 | 0.499 | 0.069", "1.00 | 2.28 | 0.882 | 0.000", "1.36 | 3.10 | 1.566 | 0.152", "1.71 | 3.90 | (2.262) | 0.617", "2.05 | 4.67 | – | 1.421", "2.39 | 5.45 | – | 2.627"]}, "host_crystal": {"primitive_cell_Å": ["0.0000 3.0398 0.0000", "-1.3888 0.0000 5.6410", "6.1283 -1.5199 0.0022"], "supercell_matrix": [[-2, -2, -1], [-4, 1, 0], [1, -1, -2]], "nearest_image_Å": 12.6, "means_over_directions_in_r²SCAN": {"optical_permittivity": 3.78, "static_permittivity": 11.0, "mean_longitudinal_optical_phonon_meV": 80}, "masses_of_one_band_and_valley_in_HSE06": {"electron": {"density_of_states": 0.27, "harmonic_mean": 0.27}, "hole": {"density_of_states": 3.7, "harmonic_mean": 3.6}}}, "notes_on_the_results": {"notes_with_values_in_HSE06_unless_they_name_another_method": ["The search for starts, in HSE06 or r²SCAN, met a state a little under its own lowest Sn_Ga–v_Ga(+2), at this charge or another, in which the host had rearranged further or another defect had formed. That state wasn't taken as a start.", "Sn_Ga–v_Ga(+1) is never the lowest charge (a negative U), by at least 0.13 eV: +2 and 0 are equal at 1.29 eV from the valence band's edge, though their lowest states and its own aren't all on one kind of site."]}, "run_times": ["HSE06 relaxation and search for lower electronic states in our DFT code, 3 runs (169 atoms): 24 to 44 s each on one H100.", "HSE06 in our DFT code: both charges' relaxations, the points of both curves, and the searches for lower electronic states (169 atoms): 254 s on one H100.", "HSE06 relaxation of the perfect supercell, and band edges in the primitive cell, in our DFT code (170 atoms): 19 s on one H200.", "HSE06 electron–phonon couplings with the band edges in our DFT code (169 atoms): 210 s on one H100.", "DD-r²SCAN in our DFT code: both charges' relaxations, the points of both curves, and the searches for lower electronic states (169 atoms): 335 s on one H100.", "DD-r²SCAN relaxation of the perfect supercell, and band edges in the primitive cell, in our DFT code (170 atoms): 17 s on one H200.", "HISS in our DFT code: both charges' relaxations, the points of both curves, and the searches for lower electronic states (169 atoms): 431 s on one H100.", "HISS relaxation of the perfect supercell, and band edges in the primitive cell, in our DFT code (170 atoms): 51 s on one H200.", "r²SCAN in our DFT code: both charges' relaxations, the points of both curves, and the searches for lower electronic states (169 atoms): 1,305 s on 32 vCPUs (Intel Xeon 6975P-C).", "r²SCAN relaxation of the perfect supercell, and band edges in the primitive cell, in our DFT code (170 atoms): 20 s on 32 vCPUs (AMD EPYC)."]}